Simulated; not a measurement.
{"title": "A matched pair for the selective deposition of Mo: Mo(MeCp)(CO)₂(NO), with SiMe₃(NMe₂) as the inhibitor, on W(110) and on Si₃N₄", "precursor": "Mo(MeCp)(CO)₂(NO) [dicarbonyl(methylcyclopentadienyl)(nitrosyl)molybdenum]", "inhibitor": "SiMe₃(NMe₂) [(dimethylamino)trimethylsilane]", "co-reactant": "H₂ [hydrogen]", "series": ["Selective deposition: each precursor, after SiMe₃(NMe₂) [(dimethylamino)trimethylsilane], on two surfaces. The first is bare W(110), and the second is amorphous Si₃N₄ with 4.3 NH₂ and 4.3 NH per nm²", "Selective deposition: Mo(MeCp)(CO)₂(NO) [dicarbonyl(methylcyclopentadienyl)(nitrosyl)molybdenum], after each inhibitor, on two surfaces. The first is bare W(110), and the second is amorphous Si₃N₄ with 4.3 NH₂ and 4.3 NH per nm²"], "method": "Plane-wave PAW DFT, on periodic slabs. Learned potentials quenched any glass and proposed the poses and paths, and r²SCAN+rVV10 refined the lowest, so it gives the structures, bond lengths and charges. The other functionals' energies are single points on those structures, with hybrids only where the slab has a gap. A lower pose or path may exist, and only a few sorts of first reaction were searched. On a layer those were up to three sorts at what is left of the surface, and one attack on the inhibitor.", "known_errors": "Such calculations failed our test of whether they predict a measured selectivity. A kinetic rule, which we fixed beforehand, turned their energies into a call of growth on one surface, on the other, or with no selectivity. It was right for 22 of 50 published cases (44%), where always saying “no selectivity” is right for 25. Of the 25 selective cases it got 6 and had 3 backwards, and it called 9 of the other 25 selective. Where all the functionals agreed it was right for 19 of 38. On 24 further cases it got 11, as does that same guess. This tests the slabs, the energies and that rule together, and says nothing of any one energy's accuracy. The simpler comparisons of rates that are given here weren't tested themselves, and neither they nor the methods' agreement should be read as a forecast of whether or where a film grows. Each surface is one small, ideal patch, which is taken to stay as it is. A rate is that of the most reactive site that was found, however scarce, so a face with few such sites can seem as reactive as one with many. Steps, grain boundaries, dirt, later reactions, the precursor's decomposition in the gas and the growth of nuclei are left out, so a ratio of first steps' rates isn't a film's selectivity. This method's transition states missed our check against measurements: r²SCAN+rVV10 put 18 of 19, mostly of small molecules on silicon and metals, lower against the gas than experiments do, and was off by 0.38 eV on average (76% of their mean size, or 3.7 decades in a rate at 250 °C), and rev-vdW-DF2 by 0.30 eV (59%). A second check judged r²SCAN+rVV10's mean errors by pass marks that we fixed beforehand. Its measurements are mostly of small molecules, and its desorptions mostly of weakly bound ones, near 200 K. The 55 free-energy barriers to desorption from metals were 22% off, mostly too high, which passes, but is no better than guessing one value for all (rev-vdW-DF2 was 30% off, mostly too low, and misses). Without Au and Ag r²SCAN+rVV10's error is 32%, which would miss. The 31 on bare oxides and graphite were 18% off, which passes (rev-vdW-DF2 was 29% off, and misses). The 20 prefactors of desorption were 1.5 decades off, mostly too high, which only just passes, but is no better than guessing one value for all. The 16 free-energy barriers to a first reaction on metals were 26% off, mostly too low, which misses (rev-vdW-DF2 was 26% off, mostly too low, and misses). The 14 free-energy barriers to a layer's decomposition on metals were 51% off, mostly too high, which misses, and is no better than guessing one value for all (rev-vdW-DF2 was 50% off, and misses). The worst was four times too high, in a perfect layer that left its fragments no free site, and 3 more layers gave no value. The 10 chances that a precursor reacts at a collision were 4.2 decades off, too high in 8, which misses, and is no better than guessing one value for all (rev-vdW-DF2 was 4.0 decades off, too high in 8, and misses). About half of those references are our estimates from the dose that saturates a face, whereas the calculation is for its best site. The 12 chances that H₂ or CH₄ reacts at a collision with a metal were 1.6 decades off, too high in 12, which passes (rev-vdW-DF2 was 1.0 decades off, too high in 10, and passes). The 43 full layers' densities were 27% off, which misses. On metals the outcome was right for 42 of 43 molecules that react on heating, and 18 of 27 that leave whole, which misses. Another 5 of its slowest cases hadn't ended. No rate was checked for a precursor of Mo, Ru or Hf, on a native oxide, or for any precursor on a layer. The Si₃N₄ slab isn't in its lowest form. The values here count from the slab as it was prepared, unless they say otherwise.", "definitions": "Energies are electronic ones, in eV, with no zero-point term. A binding energy, a top and a reaction energy count from the surface and the molecule apart, and are negative where they lie lower. A reaction's top is its highest saddle, or what stands in for one, and its products may lie higher still. Its barrier is that top above the whole molecule's bound state, as it's given. No barrier was searched between that state and the gas or a path's start, so the desorption barrier is taken as the binding's size. A reaction's values are those of the site where its path was followed, and its product may lie lower at another. A table of the fastest reaction's rates takes each method's own fastest at each temperature. But on a layer each reaction's way in from the gas was followed too, and gives the top where it's the harder step. A layer's loss counts from the intact layer, with any co-reactant apart. It's that of one of the better-held molecules, so a weaker one may go sooner, and the last ones later. A method that has no value for it is given r²SCAN+rVV10's in the fates. Those and the uptakes are a freshly dosed layer's, before any co-reactant. A star marks what is bound to the surface, and ·H a molecule or ligand that has taken up a hydrogen.", "rates": {"about": "Rates are by transition-state theory, from each named method's energies on r²SCAN+rVV10's structures, with a value for each temperature. The spread is the range of the methods' logarithms. rev-vdW-DF2 and optB88-vdW are close kin, so their agreement shows little. Gases are ideal, with their translation, rigid rotation, symmetry number and spin. Calculated vibrations are r²SCAN+rVV10's harmonic ones, of the whole molecule and of the surface's light atoms that it engages. A small imaginary one counts as real, and any under 50 cm⁻¹ is raised to that. Estimated vibrations come from a rule of ours, which turns a gas's rigid motions into soft vibrations and is fitted to calculated ones, so their prefactors are only typical ones. On 919 calculated states, most of them outside that fit, it misses the free energy's thermal part by 12% on average (about 13-fold in a rate at 280 °C), and by far more with bulky ligands, so it's shifted to match a like calculated state where there is one. For a bulky precursor that is bonded or reacting on an insulator's layer, that shift instead comes from fits of ours to how tightly its structure is held, made on about 4,000 calculated states. With each face left out in turn, they miss those states' thermal part by 5% on average (about threefold in a rate at 250 °C). They're less sure in the most crowded states, and at a top that is no saddle. On a conductor's layer the same fits are used, and are less sure, since they were made on insulators. They're corrected there by half of their mean miss on the clean face, for that precursor or else for others. Every site is taken to cover 0.2 nm², to match the calculated one, to ignore its neighbours and to trap each molecule that strikes it while it's empty. Desorption follows from that by detailed balance. “At once” marks a constant over kT/h, about 10¹³ s⁻¹, where this theory fails and no spread is given. A reaction's rate is how fast an unreacted site is converted for good, if that were its only reaction. A product can fall back until its by-product leaves, or until a further step uses it up, which is assumed to take a second. Only the time that a site spends unreacted is counted, so a rate can exceed that step's. A reaction with no barrier, whose product lies below the bound molecule, is taken straight from the gas, with no wait as that molecule, so its rate is an upper limit. A layer's group that leaves as a molecule counts as lost only once it's in the gas. An H atom that splits off an arriving molecule on a metal is assumed not to return. The rate includes the wait for a molecule, so it can't exceed the collisions, and methods that all reach that limit may still differ on the barrier. Tunnelling, other conformers and a weakly bound molecule's free gliding are left out, so the spread isn't the whole error. These are single steps on an ideal face, and not rates of growth.", "celsius": [150, 250, 350], "pressures_Pa": {"precursor": 10, "inhibitor": 100, "co-reactant": 100}}, "surfaces": {"W(110)": {"is": "bare W(110)", "work_function_eV": {"r²SCAN+rVV10": 4.99}}, "Si₃N₄": {"is": "amorphous Si₃N₄ with 4.3 NH₂ and 4.3 NH per nm²", "note": "This is one patch of 1.2 nm² of one glass, whose sites differ from each other and from other patches'. Its top has tetrahedra that share an edge, which may be unusually reactive.", "slab's_band_edges_from_the_vacuum_eV": {"r²SCAN+rVV10": {"highest_filled": -4.53, "lowest_empty": -0.76}, "HSE06-D3(BJ)": {"highest_filled": -5.15, "lowest_empty": -0.75}}}}, "precursor_on_the_clean_surfaces": {"W(110)": {"cell": "1.13 nm², 64 atoms before the gas, 3×3 k-points and 540 eV", "doubts": ["Some of these results are doubtful; see the notes after them."], "whole_molecule": {"held_by": "4 bonds between its Mo and the face's W, 6 bonds between its C and the face's W, 3 bonds between its N and the face's W and 3 bonds between its O and the face's W", "shortest_distances_Å": {"its Mo to the face's W": 2.66, "its C to the face's W": 2.06, "its N to the face's W": 2.02}, "its_most_stretched_bond": "N–O, by 24%", "bader_charge_of_the_bound_molecule_e": -3.11, "binding_energy_eV": {"r²SCAN+rVV10": -7.07, "rev-vdW-DF2": -6.22, "optB88-vdW": -6.0, "spread": "1.07 eV (15%)"}, "vibrations": "calculated", "desorption": {"log10_prefactor_per_second_at_250_C": 21.7, "log10_rate_constant_per_second": {"r²SCAN+rVV10": [-62.9, -46.7, -35.7], "rev-vdW-DF2": [-52.8, -38.5, -28.9], "optB88-vdW": [-50.1, -36.4, -27.1], "spread": [12.8, 10.3, 8.6]}}}, "fastest_reaction_by_r²SCAN+rVV10_at_250_C": {"equation": "Mo(MeCp)(CO)₂(NO) → O* + C₈H₇MoNO₂*", "doubts": ["Some of these results are doubtful; see the notes after them."], "sort": "scission of its N–O bond", "bader_charge_of_the_gas's_atoms_at_its_end_e": -4.17, "reaction_energy_eV": {"r²SCAN+rVV10": -11.29, "rev-vdW-DF2": -10.16, "optB88-vdW": -9.91, "spread": "1.38 eV (12%)"}, "vibrations": "calculated", "notes_on_the_results": {"doubts": ["No barrier was found on the path to its product, so its rate is an upper limit."]}}, "other_reactions": [{"equation": "Mo(MeCp)(CO)₂(NO) → Mo(MeCp)(CO)(NO)* + CO*", "r²SCAN+rVV10": {"reaction_energy_eV": -7.12}, "notes_on_the_results": {"doubts": ["At 250 °C its product mostly falls back."]}}], "notes_on_the_results": {"doubts": ["The bound molecule has a bond far longer than in the gas (N–O, by 24%), so it's only loosely called whole."]}}, "Si₃N₄": {"doubts": ["Some of these results are doubtful; see the notes after them."], "whole_molecule": {"held_by": "no bond or hydrogen bond, going by distances", "shortest_distances_Å": {"its Mo to the face's H": 3.07}, "bader_charge_of_the_bound_molecule_e": -0.04, "binding_energy_eV": {"r²SCAN+rVV10": -0.87, "rev-vdW-DF2": -0.76, "optB88-vdW": -1.0, "HSE06-D3(BJ)": -1.0, "ωB97M-V": -0.97, "spread": "0.24 eV (28%)"}, "vibrations": "calculated", "desorption": {"log10_prefactor_per_second_at_250_C": 18.1, "log10_rate_constant_per_second": {"r²SCAN+rVV10": [9.0, 10.7, 11.9], "rev-vdW-DF2": [10.3, 11.8, 12.8], "optB88-vdW": [7.5, 9.5, 10.9], "HSE06-D3(BJ)": [7.4, 9.4, 10.8], "ωB97M-V": [7.8, 9.8, 11.1], "spread": [2.9, 2.4, 2.0]}}}, "fastest_reaction_by_r²SCAN+rVV10_at_250_C": {"equation": "Mo(MeCp)(CO)₂(NO) → Mo(MeCp)(CO)(NO)* + CO", "sort": "loss of its CO to the gas", "lengths_at_its_top_Å": {"Mo–C, parting": 2.54, "Mo–N, forming": 2.22}, "reaction_energy_with_the_by_product_in_the_gas_eV": {"r²SCAN+rVV10": 0.24, "rev-vdW-DF2": 0.35, "optB88-vdW": 0.14, "HSE06-D3(BJ)": -0.01, "ωB97M-V": -0.22, "spread": "0.57 eV (237%)"}, "desorption_barrier_of_the_by_product_eV": {"r²SCAN+rVV10": 0.2, "rev-vdW-DF2": 0.17, "optB88-vdW": 0.24, "HSE06-D3(BJ)": 0.2, "ωB97M-V": 0.2, "spread": "0.07 eV (35%)"}, "vibrations": "calculated", "log10_prefactor_per_second_at_250_C": 12.5}, "other_reactions": [{"equation": "N–H* + Mo(MeCp)(CO)₂(NO) → N–Mo(CO)₂(NO)* + MeCpH", "r²SCAN+rVV10": {"reaction_energy_with_the_by_product_in_the_gas_eV": 0.72, "the_same_with_the_product_settled_to_a_lower_form_which_the_rates_do_not_use_eV": 0.35}}], "notes_on_the_results": {"doubts": ["D3's coefficients for Mo switch near these structures, by a step of about 0.09 eV for each such atom, so HSE06-D3(BJ)'s values are less sure."]}}}, "inhibitor_on_the_clean_surfaces": {"W(110)": {"cell": "1.13 nm², 64 atoms before the gas, 3×3 k-points and 510 eV", "whole_molecule": {"held_by": "1 bond between its N and the face's W", "shortest_distances_Å": {"its N to the face's W": 2.41}, "its_most_stretched_bond": "Si–N, by 6%", "bader_charge_of_the_bound_molecule_e": -0.08, "binding_energy_eV": {"r²SCAN+rVV10": -1.38, "rev-vdW-DF2": -1.11, "optB88-vdW": -1.14, "spread": "0.27 eV (20%)"}, "vibrations": "calculated", "desorption": {"log10_prefactor_per_second_at_250_C": 19.1, "log10_rate_constant_per_second": {"r²SCAN+rVV10": [3.1, 6.2, 8.3], "rev-vdW-DF2": [6.4, 8.8, 10.5], "optB88-vdW": [6.1, 8.6, 10.2], "spread": [3.3, 2.6, 2.2]}}}, "fastest_reaction_by_r²SCAN+rVV10_at_250_C": {"equation": "SiMe₃(NMe₂) → C₅H₁₄NSi* + H*, by C–H scission", "doubts": ["Some of these results are doubtful; see the notes after them."], "sort": "scission of one of its C–H bonds", "lengths_at_its_top_Å": {"C–H, parting": 1.39}, "bader_charge_of_the_gas's_atoms_at_its_end_e": -1.13, "reaction_energy_eV": {"r²SCAN+rVV10": -2.61, "rev-vdW-DF2": -2.16, "optB88-vdW": -2.03, "spread": "0.58 eV (22%)"}, "vibrations": "calculated", "log10_prefactor_per_second_at_250_C": 12.1, "notes_on_the_results": {"doubts": ["Its reaction energy is that of a lower form of the product, to which no way was calculated."]}}, "other_reactions": [{"equation": "SiMe₃(NMe₂) → SiMe₃* + NMe₂*", "doubts": ["Some of these results are doubtful; see the notes after them."], "r²SCAN+rVV10": {"reaction_energy_eV": -2.57}, "notes_on_the_results": {"doubts": ["No path was found.", "On its path the molecule comes near its periodic image, so the values include that contact."]}}]}, "Si₃N₄": {"whole_molecule": {"held_by": "1 hydrogen bond between its N and the face's H", "shortest_distances_Å": {"its N to the face's H": 2.12}, "bader_charge_of_the_bound_molecule_e": 0.01, "binding_energy_eV": {"r²SCAN+rVV10": -0.71, "rev-vdW-DF2": -0.63, "optB88-vdW": -0.85, "HSE06-D3(BJ)": -0.76, "ωB97M-V": -0.79, "spread": "0.22 eV (31%)"}, "vibrations": "calculated", "desorption": {"log10_prefactor_per_second_at_250_C": 17.7, "log10_rate_constant_per_second": {"r²SCAN+rVV10": [10.6, 12.0, 12.9], "rev-vdW-DF2": [11.5, 12.8, "at once"], "optB88-vdW": [9.0, 10.7, 11.8], "HSE06-D3(BJ)": [10.0, 11.5, 12.5], "ωB97M-V": [9.7, 11.3, 12.3], "spread": [2.5, 2.1, null]}}}, "fastest_reaction_by_r²SCAN+rVV10_at_250_C": {"equation": "N–H* + SiMe₃(NMe₂) → N–SiMe₃* + HNMe₂", "sort": "exchange of its NMe₂ with the face's N–H", "lengths_at_its_top_Å": {"N–H, parting": 1.58, "H–N, forming": 1.1, "Si–N, forming": 2.41}, "reaction_energy_with_the_by_product_in_the_gas_eV": {"r²SCAN+rVV10": -0.42, "rev-vdW-DF2": -0.34, "optB88-vdW": -0.43, "HSE06-D3(BJ)": -0.54, "ωB97M-V": -0.44, "spread": "0.20 eV (48%)"}, "desorption_barrier_of_the_by_product_eV": {"r²SCAN+rVV10": 0.5, "rev-vdW-DF2": 0.45, "optB88-vdW": 0.59, "HSE06-D3(BJ)": 0.53, "ωB97M-V": 0.55, "spread": "0.14 eV (28%)"}, "vibrations": "calculated", "log10_prefactor_per_second_at_250_C": 11.4}}}, "inhibitor_layers": {"W(110)": {"form": "a layer of SiC₅H₁₄N from SiMe₃(NMe₂), held by C–W and N–W bonds (SiMe₃(NMe₂) → SiC₅H₁₄N* + ½ H₂)", "molecules_in_the_cell": 3, "molecules_per_nm2": 2.0, "height_Å": 5.4, "bonds_to_the_face": {"Si–W": {"for_each_molecule": 0.3, "mean_Å": 3.18}, "C–W": {"for_each_molecule": 2.3, "mean_Å": 2.36}, "N–W": {"for_each_molecule": 1.0, "mean_Å": 2.4}}, "share_of_the_face_hidden_from_above": 0.84, "widest_opening_from_above_Å": 1.4, "widest_opening_with_one_missing_Å": 7.0, "energy_of_adding_the_first_eV": {"r²SCAN+rVV10": -1.63, "rev-vdW-DF2": -1.39, "optB88-vdW": -1.34, "spread": "0.29 eV (18%)"}, "loss_by_heat": {"equation": "C₅H₁₄NSi* → CH₂* + C₄H₁₂NSi*", "doubts": ["Only the scission of one of each molecule's Si–C bonds was searched. Its other bonds may part far sooner.", "Some of these results are doubtful; see the notes after them."], "reaction_energy_eV": {"r²SCAN+rVV10": -0.3, "rev-vdW-DF2": -0.24, "optB88-vdW": -0.12, "spread": "0.18 eV (60%)"}, "vibrations": "calculated and estimated", "log10_rate_of_crossing_its_top_per_molecule_per_second": {"r²SCAN+rVV10": [10.7, 11.0, 11.3], "rev-vdW-DF2": [10.5, 10.9, 11.1], "optB88-vdW": [9.7, 10.2, 10.6], "spread": [1.0, 0.8, 0.7]}, "notes_on_the_results": {"doubts": ["By r²SCAN+rVV10 at 250 °C its product mostly falls back, so its rate of crossing is an upper limit on its decomposing by this path.", "In C₅H₁₄NSi* → CH₂* + C₄H₁₂NSi* nothing was followed to the gas. Its products lie where the path ended, which may be far above their lowest places. So the molecule may decompose nearly as fast as it crosses that top."]}}, "loss_by_H₂": {"equation": "C₅H₁₄NSi* + H₂ → SiMe₃(NMe₂) + H*", "doubts": ["Some of these results are doubtful; see the notes after them."], "reaction_energy_with_the_by_product_in_the_gas_eV": {"r²SCAN+rVV10": 0.5, "rev-vdW-DF2": 0.46, "optB88-vdW": 0.57, "spread": "0.11 eV (22%)"}, "vibrations": "calculated", "log10_rate_per_molecule_per_second": {"r²SCAN+rVV10": [-5.7, -1.5, 0.9], "rev-vdW-DF2": [-3.8, -0.5, 1.5], "optB88-vdW": [-4.0, -0.6, 1.6], "spread": [1.9, 1.0, 0.7]}, "notes_on_the_results": {"doubts": ["Its path passes through a minimum at -1.58 eV in r²SCAN+rVV10, and its rate includes the wait there, with another state's vibrations standing in for that minimum's.", "Its saddle is very loose, or another motion's.", "The layer is crowded, in that its weakest molecule gains 0.3 eV less than a lone one in r²SCAN+rVV10. Any one molecule's loss can relieve that, so a fast loss may only thin the layer."]}}}, "Si₃N₄": {"no_layer": "No layer was built, since by r²SCAN+rVV10 the whole molecule leaves within a second even at 100 °C, and no reaction that was found would leave a lasting product within an hour at 1 kPa and up to 400 °C."}}, "precursor_on_a_full_layer": {"W(110)": {"note": "These take the layer as given, though r²SCAN+rVV10 doesn't show it to stay at 150 or 250 or 350 °C.", "cell": "1.48 nm², with 147 atoms in the slab and its layer, 2×2 k-points and a cutoff of 540 eV", "whole_molecule": {"held_by": "no bond or hydrogen bond, going by distances", "shortest_distances_Å": {"its H to an inhibitor's H": 2.14}, "height_of_its_Mo_above_the_undisturbed_layer's_highest_heavy_atom_Å": 2.0, "bader_charge_of_the_bound_molecule_e": -0.04, "binding_energy_eV": {"r²SCAN+rVV10": -0.58, "rev-vdW-DF2": -0.52, "optB88-vdW": -0.77, "spread": "0.25 eV (43%)"}, "vibrations": "estimated", "desorption": {"log10_rate_constant_per_second": {"r²SCAN+rVV10": [12.3, "at once", "at once"], "rev-vdW-DF2": ["at once", "at once", "at once"], "optB88-vdW": [10.0, 11.5, 12.6]}}}, "other_reactions": [{"doubts": ["Some of these results are doubtful; see the notes after them."], "r²SCAN+rVV10": {"reaction_energy_eV": -8.11}, "notes_on_the_results": {"doubts": ["Its top is a constrained structure, and no saddle.", "Its top is a structure with the whole precursor held where its way in between the inhibitors was hardest in the learned potential. That top, and so the barrier, are those of getting in between the inhibitors, and not of the change in bonds.", "The search moved inhibitors by up to 2.2 Å across the face, and the energies include that. No barrier to those moves was calculated, so the layer may block more than this shows.", "Other bonds changed too, or an inhibitor was pushed up, and the energies include that."]}}]}}, "precursor_on_a_layer_with_one_molecule_missing": {"W(110)": {"note": "These take the layer as given, though r²SCAN+rVV10 doesn't show it to stay at 150 or 250 or 350 °C.", "cell": "1.48 nm², with 126 atoms in the slab and its layer, 2×2 k-points and a cutoff of 540 eV", "not_searched": ["No further reaction was searched, since in the learned potential the precursor reacts freely with the face itself."], "whole_molecule": {"held_by": "bonding of its C to the face's W, bonding of its N to the face's W, bonding of its O to the face's W and bonding of its Mo to the face's W", "shortest_distances_Å": {"its O to the face's W": 1.98, "its N to the face's W": 2.05, "its C to the face's W": 2.07}, "height_of_its_Mo_above_the_undisturbed_layer's_highest_heavy_atom_Å": -2.5, "bader_charge_of_the_bound_molecule_e": -2.78, "binding_energy_eV": {"r²SCAN+rVV10": -6.23, "rev-vdW-DF2": -5.53, "optB88-vdW": -5.54, "spread": "0.70 eV (11%)"}, "vibrations": "estimated", "desorption": {"log10_prefactor_per_second_at_250_C": 21.2, "log10_rate_constant_per_second": {"r²SCAN+rVV10": [-52.6, -38.5, -28.9], "rev-vdW-DF2": [-44.3, -31.7, -23.2], "optB88-vdW": [-44.3, -31.8, -23.3], "spread": [8.3, 6.8, 5.7]}}}, "fastest_reaction_by_r²SCAN+rVV10_at_250_C": {"equation": "Mo(MeCp)(CO)₂(NO) → O* + C₈H₇MoNO₂*", "doubts": ["Some of these results are doubtful; see the notes after them."], "sort": "scission of its N–O bond", "reaction_energy_eV": {"r²SCAN+rVV10": -9.63, "rev-vdW-DF2": -8.68, "optB88-vdW": -8.66, "spread": "0.97 eV (10%)"}, "vibrations": "estimated", "notes_on_the_results": {"doubts": ["No barrier was found on the path to its product, so its rate is an upper limit.", "That nothing hinders its way from the gas is the learned potential's finding alone.", "Its product is a lower form that another search met, perhaps at another place, and no path to that form was searched."]}}, "other_reactions": [{"equation": "Mo(MeCp)(CO)₂(NO) → its products* (N–O parted)", "doubts": ["Some of these results are doubtful; see the notes after them."], "r²SCAN+rVV10": {"reaction_energy_eV": -9.63}, "notes_on_the_results": {"doubts": ["No barrier was found.", "That nothing hinders its way from the gas is the learned potential's finding alone."]}}]}}, "comparison": {"about": "These are calculated steps on ideal slabs, and no forecast of whether or where a film grows, even where the methods agree. A rule that we built on such steps called 22 of 50 published cases of selective deposition rightly (44%), where always saying “no selectivity” gets 25. What follows comes from the same states as the rates above. The precursor's uptake is how often an empty site gains it for at least a second. Where the bound molecule stays that long, every collision is assumed to count, less any that a calculated saddle before that state turns back. Otherwise it's the collisions times the chance of its likeliest reaction that leaves its central atom there. It has a range where a product can fall back or carry that atom off, or where the whole molecule, if it ignored its neighbours, would fill most sites but leaves within a second, as the further step that uses that state up takes a second or no time. Where r²SCAN+rVV10 has a by-product leave within that second, its calculated exit is the further step, and gives no range. By our own criterion the inhibitor stays where a lone molecule takes the layer's form within 100 s at 100 Pa, and then can't return to the gas within a second. A form that loses an H to a metal, or an acidic one to a bare metallic nitride's N or a metal's adsorbed O (whose hop to the metal is assumed), stays instead unless it's over 0.2 eV uphill in free energy, with that H adsorbed or gone as H₂ at 0.1 Pa, and always where we lack the H's energy. The layer is then taken to be complete, unless heat removes one of its molecules, or takes one over the top of a scission on a metal (other than a β hydrogen's), within a second, which may only thin it, and the precursor then has no rate. Nor has it where a form that wouldn't last crosses such a top, or loses one of two fragments other than H, sooner than it returns to the gas. Otherwise, where no form stays the surface is taken to be clean, though a few molecules may still break there, and where only another form does, whose layer wasn't calculated, the precursor has no rate. A layer is full by our own cut-off on what a further molecule gains, and a missing molecule's site is as it was before the inhibitor came. Further bonds, cross-links and reactions of a molecule's leftover ligands are left out, and only a few sorts of loss were searched. A form that has given off a by-product is assumed not to return, though on a hydroxylated oxide it might, by taking a neighbouring OH's proton.", "the_inhibitor's_fate": {"W(110)": {"note": "These leave out a possible way of decomposing, which wasn't searched.", "r²SCAN+rVV10": ["thins or decomposes", "thins or decomposes", "thins or decomposes"], "rev-vdW-DF2": ["thins or decomposes", "thins or decomposes", "thins or decomposes"], "optB88-vdW": ["thins or decomposes", "thins or decomposes", "thins or decomposes"]}, "Si₃N₄": {"r²SCAN+rVV10": ["reacts too slowly to stay", "reacts too slowly to stay", "reacts too slowly to stay"], "rev-vdW-DF2": ["reacts too slowly to stay", "reacts too slowly to stay", "reacts too slowly to stay"], "optB88-vdW": ["reacts too slowly to stay", "reacts too slowly to stay", "reacts too slowly to stay"], "HSE06-D3(BJ)": ["reacts too slowly to stay", "reacts too slowly to stay", "reacts too slowly to stay"], "ωB97M-V": ["reacts too slowly to stay", "reacts too slowly to stay", "reacts too slowly to stay"]}}, "log10_of_the_precursor's_uptake_on_W(110)_over_that_on_Si₃N₄": {"without the inhibitor": {"r²SCAN+rVV10": [11.4, 10.3, 9.5], "rev-vdW-DF2": [12.9, 11.5, 10.5], "optB88-vdW": [9.8, 9.0, 8.4], "spread": [3.1, 2.5, 2.1]}}, "at_250_C": {"the inhibitor": "By r²SCAN+rVV10, on W(110) the inhibitor thins or decomposes, and on Si₃N₄ it reacts too slowly to stay. On W(110) heat breaks up a better-held molecule of the layer in very roughly 10^-11 s (C₅H₁₄NSi* → CH₂* + C₄H₁₂NSi*, -0.3 eV), though its fragments may rejoin. What that leaves can differ from the calculated gap. On W(110) H₂ removes a better-held molecule of the layer in very roughly 10^2 s (C₅H₁₄NSi* + H₂ → SiMe₃(NMe₂) + H*, +0.5 eV), which may only thin it, as it's crowded. What that leaves can differ from the calculated gap.", "without the inhibitor": "By r²SCAN+rVV10, on W(110) the precursor binds by 7.1 eV and stays, and is assumed to be taken up at every collision, which is an upper limit, as any barrier on its way in is left out. On W(110) its bound state already has a bond far longer than in the gas, and so is partly reacted. On Si₃N₄ the precursor is taken up by reacting (Mo(MeCp)(CO)₂(NO) → Mo(MeCp)(CO)(NO)* + CO), at about 10^-6 s⁻¹. Its calculated uptake is at least tenfold faster on W(110) by all 3 methods."}}, "run_times": {"about": "Measured hours of all the calculations that this pair draws on, most of which other records share. A card is a GPU.", "programs": ["dft", "dft", "PET-MAD-S 1.6.0", "simple-dftd3 1.7"], "r²SCAN+rVV10": {"core_hours": 1776.82, "card_hours": 0.13}, "rev-vdW-DF2": {"core_hours": 165.8}, "optB88-vdW": {"core_hours": 149.41}, "HSE06-D3(BJ)": {"core_hours": 7.96, "card_hours": 0.05}, "ωB97M-V": {"core_hours": 51.72, "card_hours": 0.1}, "searches, and other runs": {"core_hours": 496.44, "card_hours": 0.15}}}